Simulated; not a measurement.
{"formula": "RbCuAsCl6", "space_group": "C2", "property": "magnetic ground state among collinear orders", "method": {"name": "r²SCAN+U+rVV10 (U = 3 eV on Cu)", "program": "dft", "known_error": "It can choose the wrong order, or give one to a crystal that really has none, and on three antiferromagnets of divalent Cu in our tests, r²SCAN with a U made the strongest coupling 1.3 to 1.9 times the measured one. Its competing phases and elements may have used any of our builds. Put on one zero, their energies agreed within 0.13 meV per atom in nine of ten, but about one magnetic run in fifty ended in another state."}, "notes": ["The moments are spins alone, and a site's is that within a sphere whose radius is about 0.4 of its atom's shortest bond.", "A label such as Cl2 counts that element's sites, in the structure's order.", "In our tests on five chlorides and bromides, the gap in r²SCAN with a U was up to 1.5 eV too narrow."], "caution": "Some of these results are doubtful; see the notes after them.", "structure": {"cell": {"a": 6.522, "b": 11.162, "c": 7.022, "beta": 90.52}, "sites": [["Rb", "2a", 0, 0, 0], ["Cu", "2b", 0, 0.3221, 0.5], ["As", "2b", 0, 0.6701, 0.5], ["Cl", "4c", 0.1431, 0.5202, 0.3143], ["Cl", "4c", 0.199, 0.2022, 0.2785], ["Cl", "4c", 0.2324, 0.8275, 0.2974]], "relaxed_in": "r²SCAN+U+rVV10 (U = 3 eV on Cu)", "starting_structure": "a calculated one from the Alexandria database"}, "values": {"magnetic_order": "ferromagnetic", "kind_of_order_is_decided_in_this_method": false, "net_moment_μB_per_formula_unit": 1.0, "magnetisation_T": 0.046, "site_moments_μB": {"Cu": 0.63, "Cl2": 0.05, "Cl3": 0.08}, "list_of_orders": [{"order": "spins opposed in none of the Cu–Cu pairs at 6.46 Å and all at 7.02 Å", "energy_meV_per_magnetic_atom": -0.1}, {"order": "spins opposed in half of the Cu–Cu pairs at 6.46 Å and all at 7.02 Å", "energy_meV_per_magnetic_atom": -0.1}, {"order": "parallel spins", "energy_meV_per_magnetic_atom": 0}, {"order": "spins opposed in half of the Cu–Cu pairs at 6.46 Å and none at 7.02 Å", "energy_meV_per_magnetic_atom": 0.0}, {"order": "spins opposed in all of the Cu–Cu pairs at 6.46 Å and all at 7.02 Å", "energy_meV_per_magnetic_atom": 0.1}]}, "ground_state": {"method": "r²SCAN+U+rVV10", "program": "dft", "energy_above_hull_meV_per_atom": 84}, "notes_on_the_results": {"notes": ["By their coarse meshes of k-points, the list's energies can be several meV off.", "The lowest orders that were compared lie within 1 meV per magnetic atom of each other, so in this method the crystal would order only below about 10 K, if at all, unless other pairs of spins couple more strongly.", "The crystal's relaxation moved far from the starting structure.", "The magnetic order is undecided, since the lowest states are too close to rank with confidence. One of them has opposed spins and no net moment, and the values are for another.", "No state is clearly lower than this one, of those found from 11 collinear starts. The list's distances and energies, per Cu, are from rougher runs with fewer k-points, on the structure relaxed from parallel spins. With the full k-points, and relaxed only where that promised a gain, the best other state lies 0.1 meV per Cu lower. That is so slight that parallel spins are shown by convention. In the rougher runs, an opposed order at −0.1 meV per Cu has a gap in r²SCAN+U+rVV10 that is 0.07 eV wider than parallel spins'. The list leaves out further states, from +0.2 up.", "The electrons with a U may settle in several states, and this is the lowest that a search found in this cell."]}}